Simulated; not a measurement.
{"formula": "Sb2S3", "space_group": "Pnma", "property": "surface energy and band edges", "of": {"face": "(1 0 1)", "termination": "S, with S at 1.35 Å beneath it as cut"}, "method": {"name": "r²SCAN+rVV10 on a slab, with HSE06 for the band edges that are marked so", "program": "our DFT code", "known_error": "In our tests on ten faces, ionisation energies were on average 0.4 eV off in HSE06 and 0.8 in r²SCAN, and up to 1.1 and 1.7 too low (MgO), and seven faces' affinities 0.3 and 0.4 eV off on average, and up to 0.9 and 1.2; the surface energy is untested."}, "notes": ["The band edges are the crystal's own, and leave out the face's states in the gap.", "Layers, chains or molecules can stay where the learned potential left them, with forces under the limit, so the outer atoms' moves are unsure.", "The cut isn't flat, but goes round some atoms.", "The cut breaks only long contacts, 6.5 Sb–S (3.16 Å) per nm², for the two new faces together.", "The slab is bare and stoichiometric. A learned potential (PET-OMat) chose its cut and starting positions, from which r²SCAN+rVV10 relaxed it, with its middle held. A reconstruction may have been missed.", "The values leave out spin–orbit coupling.", "The remaining notes are on the crystal's structure and ground state.", "The gap in r²SCAN+rVV10 is typically 20 to 30% too narrow, by our tests."], "caution": "The crystal's structure or ground state is in some doubt; see the notes after the results.", "structure": {"cell": {"a": 11.479, "b": 3.842, "c": 11.214}, "sites": [["Sb", "4c", 0.0289, 0.25, 0.1732], ["Sb", "4c", 0.3526, 0.25, 0.965], ["S", "4c", 0.0496, 0.25, 0.6223], ["S", "4c", 0.2046, 0.25, 0.3091], ["S", "4c", 0.376, 0.25, 0.5608]], "relaxed_in": "r²SCAN+rVV10", "starting_structure": "a measured one from the Crystallography Open Database", "slab": {"atoms": 60, "thickness_A": 24.1, "surface_cell": {"a": 3.84, "b": 16.05, "gamma": 90.0}}}, "values": {"surface_energy_J_per_m2": 0.29, "ionisation_energy_eV": 6.09, "electron_affinity_eV": 4.62, "ionisation_energy_hse06_eV": 6.28, "electron_affinity_hse06_eV": 4.46, "gap_at_face_eV": 1.34, "filled_surface_states_above_valence_top_eV": 0.13, "tensile_surface_stress_averaged_over_directions_N_per_m": 0.2, "outer_atoms_move_out_from_slab_middle_A": {"S": -0.07}}, "ground_state": {"method": "r²SCAN+rVV10", "program": "our DFT code", "energy_above_hull_meV_per_atom": 0, "magnetic_order": "none"}, "notes_on_the_results": {"notes": ["The remaining notes are on the crystal's structure and ground state.", "Only estimates put some other structures of this formula higher, so one may still be lower. They rest partly on a stored DFT result in ABINIT's r²SCAN, shifted by a fit to the scale of our DFT code's r²SCAN+rVV10, and partly on a structure that a learned potential relaxed, and DFT didn't."]}, "run_times": {"this_property": ["The learned potential PET-OMat, first guess at the structure, which DFT may not use (20 atoms): 7 s on 4 vCPUs (Intel Xeon).", "The learned potential PET-OMat, screening and relaxations of candidate slabs, 3 runs (at most 128 atoms): from 61 s (1 face) to 7.3 min (14 faces) on 16 vCPUs (AMD EPYC), summing to 10 min.", "Our DFT code, r²SCAN+rVV10 relaxation in a fixed cell, 8 runs (cell with vacuum): from 54 s (20 atoms, 10 k-points, 5 steps) to 19 min (80 atoms, 5 k-points, 9 steps) on 16 vCPUs (AMD EPYC), summing to 60 min.", "Our DFT code, r²SCAN+rVV10 single point, 5 runs (20 atoms): from 21 s (36 k-points) to 51 s (12 k-points, cell with vacuum) on 4 vCPUs (AMD EPYC), summing to 2.9 min.", "Our DFT code, r²SCAN+rVV10 single point, 11 runs (cell with vacuum): from 37 s (40 atoms, 12 k-points) to 2.2 min (80 atoms, 6 k-points) on 16 vCPUs, summing to 15 min.", "Our DFT code, r²SCAN+rVV10 single point with band energies, 4 runs (cell with vacuum): from 2.2 min (40 atoms, 12 k-points, bands at 21 k-points) to 9.9 min (80 atoms, 6 k-points, bands at 15 k-points) on 16 vCPUs (AMD EPYC), summing to 20 min.", "Our DFT code, r²SCAN+rVV10 single point with band energies, 2 runs (20 atoms, bands at 1 k-point): 34 s (24 k-points) and 36 s (32 k-points) on 4 vCPUs (AMD EPYC).", "Our DFT code, HSE06 single point with band energies (20 atoms, 32 k-points, bands at 1 k-point): 2.9 min on 32 vCPUs (AMD EPYC).", "Our DFT code, HSE06 single point, 3 runs (cell with vacuum): from 3.2 min (20 atoms, 8 k-points) to 80 min (60 atoms, 4 k-points) on 16 vCPUs, summing to 1.7 h.", "Our DFT code, HSE06 single point (60 atoms, 4 k-points, cell with vacuum): 14 min on 32 vCPUs (AMD EPYC).", "Together these used 64 vCPU-hours.", "These runs were for 4 cuts of its faces together."]}}